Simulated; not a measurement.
{"formula": "SrAgZn", "space_group": "P-6m2", "property": "electric field gradients and quadrupole couplings", "method": {"name": "r²SCAN", "program": "dft", "known_error": "In our tests on 74 crystals, 83 quadrupole couplings of various elements lay typically 10% from the measured ones, and within 25% four times in five, though small ones can be far off."}, "notes": ["The gradients are for atoms at rest. Vzz is the tensor's principal value of largest size. A coupling is the size of eQVzz/h, for the isotope's tabulated quadrupole moment Q (Stone, IAEA, INDC(NDS)-0833, 2021)."], "caution": "Some of these results are doubtful; see the notes after them.", "structure": {"cell": {"a": 4.591, "c": 4.265}, "sites": [["Sr", "1a", 0, 0, 0], ["Ag", "1d", "1/3", "2/3", 0.5], ["Zn", "1f", "2/3", "1/3", 0.5]], "relaxed_in": "r²SCAN", "starting_structure": "a calculated one from the Alexandria database"}, "values": {"sites": {"Sr": {"Vzz_1e21_V_per_m2": -2.35, "asymmetry": 0.0, "isotope": "87Sr", "quadrupole_coupling_size_MHz": 17.3, "highest_NQR_line_MHz": 2.88}, "Ag": {"Vzz_1e21_V_per_m2": 8.81, "asymmetry": 0.0}, "Zn": {"Vzz_1e21_V_per_m2": 5.71, "asymmetry": 0.0, "Vzz_axis": "along c", "isotope": "67Zn", "quadrupole_coupling_size_MHz": 16.8, "highest_NQR_line_MHz": 5.05}}}, "ground_state": {"method": "r²SCAN", "program": "dft", "energy_above_hull_meV_per_atom": 10, "magnetic_order": "none"}, "notes_on_the_results": {"notes": ["At Sr and Ag, a coarser mesh of k-points may change the gradient by up to a quarter, or by 0.04 × 10²¹ V/m² where it is small."]}, "run_times": {"this_property": ["r²SCAN single point with electric field gradients (3 atoms, 14,976 k-points): 19 s on 16 vCPUs (Intel Xeon).", "r²SCAN single point with electric field gradients (3 atoms, 6,156 k-points): 43 s on 4 vCPUs (Intel Xeon).", "Together these used 7.9 vCPU-minutes."]}}